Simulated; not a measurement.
{"formula": "TlFeAlF6", "space_group": "C2", "property": "relaxed structure and formation energy", "method": {"name": "r²SCAN+U (U = 2.5 eV on Fe)", "program": "our DFT code", "known_error": "On oxides and halides with a U in our tests, it missed measured formation enthalpies by 0.03 eV per atom and volumes by 1% on average. Its competing phases and elements may have used any of our builds. Put on one zero, their energies agreed within 0.13 meV per atom in nine of ten, but about one magnetic run in fifty ended in another state."}, "notes": ["A learned potential took the relaxation's first steps, and DFT finished it. No distortion of lower symmetry was looked for, except any that an order of spins or orbitals brings, so the crystal may be unstable against one.", "The values with spin–orbit coupling rest on a further run, with no atom moved and the spins started along c. All the others leave it out. In our tests on six compounds, our DFT code and VASP differed by 0.01 eV per atom on average in the coupling's effect on the formation energy.", "The hull is built from a list of measured and predicted phases of these elements, in the same method. Most of those were relaxed by a learned potential and then loosely by DFT, which in a few left the potential's cell as it was.", "The energies of the metals with a U, and of O₂, F₂ and Cl₂, each have a shift that is fitted to measured formation enthalpies.", "In our tests on fluorides of Cr and Co, the method favoured the metal's higher valence by about 0.2 eV per metal atom, which bears on the energy above the hull.", "A label such as F1 counts that element's sites, in the structure's order.", "The crystal's structure is within 0.1 Å of space group P312.", "The formation energy is relative to hcp Tl, Fe's fitted energy, fcc Al and F₂'s fitted energy.", "Our list of phases has no other structure of this formula, so none was compared.", "In our tests on five chlorides and bromides, the gap in r²SCAN with a U was up to 1.5 eV too narrow. We have tested no fluoride, whose gap may be several eV too narrow.", "With spin–orbit coupling a gap in r²SCAN+U is usually too narrow, so it needn't be nearer the real one than the gap without.", "r²SCAN+U can choose the wrong magnetic order, or give one to a crystal that really has none.", "With a U, an order of the d orbitals can distort a crystal far more than it really does."], "caution": "Some of these results are doubtful; see the notes after them.", "structure": {"cell": {"a": 5.265, "b": 9.155, "c": 5.958, "beta": 90.06}, "sites": [["Tl", "2a", 0, 0, 0], ["Fe", "2b", 0, 0.3342, 0.5], ["Al", "2b", 0, 0.6673, 0.5], ["F", "4c", 0.1196, 0.5183, 0.3277], ["F", "4c", 0.1577, 0.8005, 0.3249], ["F", "4c", 0.2129, 0.1792, 0.3309]], "relaxed_in": "r²SCAN+U (U = 2.5 eV on Fe)", "before_relaxation": {"source": "a calculated one from the Alexandria database", "space_group": "P312", "cell": {"a": 5.362, "c": 6.008}, "sites": [["Tl", "1a", 0, 0, 0], ["Fe", "1d", "1/3", "2/3", 0.5], ["Al", "1f", "2/3", "1/3", 0.5], ["F", "6l", 0.399, 0.037, 0.6732]]}}, "values": {"formation_energy_eV_per_atom": -2.998, "energy_above_hull_meV_per_atom": 33, "band_gap_eV": 3.31, "gap_is_direct": false, "least_direct_gap_eV": 3.33, "density_g_per_cm3": 4.64, "volume_Å3_per_atom": 15.96, "magnetic_order": "ferromagnetic", "kind_of_order_is_decided_in_this_method": false, "net_moment_μB_per_formula_unit": 4.0, "formation_energy_with_spin_orbit_eV_per_atom": -2.974, "band_gap_with_spin_orbit_eV": 3.16, "dimensions_of_bonding": 3, "is_polar": false, "nearest_neighbours_Å": {"Al–F": 1.81, "Fe–F": 2.07, "Tl–F": 2.79}, "neighbours": {"Tl": "6 F (2 at 2.79 and 4 at 2.80 Å) [TlF₆ octahedron, angles 76 to 108°]", "Fe": "6 F (4 at 2.07 and 2 at 2.10 Å) [FeF₆ octahedron, angles 71 to 99°]", "Al": "6 F (2 at 1.81 and 4 at 1.82 Å) [AlF₆ octahedron, angles 83 to 95°]", "F1": "1 Al at 1.82 Å, 1 Fe at 2.07 Å (Al–F–Fe 103°) and 1 Tl at 2.80 Å", "F2": "1 Al at 1.81 Å, 1 Fe at 2.10 Å (Al–F–Fe 102°) and 1 Tl at 2.79 Å", "F3": "1 Al at 1.82 Å, 1 Fe at 2.07 Å (Al–F–Fe 103°) and 1 Tl at 2.80 Å"}, "shortest_distances_of_other_pairs_Å": {"Fe–Al": 3.04}, "lowest_mixture_of_other_formulas": [{"formula": "TlAlF4", "space_group": "C2/c", "share_of_atoms": 0.667, "formation_energy_eV_per_atom": -3.277, "structure_is_from": "the Materials Project"}, {"formula": "FeF2", "space_group": "P4_2/mnm", "share_of_atoms": 0.333, "formation_energy_eV_per_atom": -2.537, "structure_is_from": "the Materials Project"}], "energy_above_that_mixture_meV_per_atom": 33}, "notes_on_the_results": {"notes": ["Another state ties with parallel spins, which are shown by convention.", "The lowest orders that were compared lie within 1 meV per magnetic atom of each other, so in this method the crystal would order only below about 10 K, if at all, unless other pairs of spins couple more strongly.", "The crystal's relaxation began in space group P312 with 9 atoms in the primitive cell, and didn't keep that symmetry.", "Through its 6 F, Tl shares corners with 6 Fe and 6 Al. Through its 6 F, Fe shares edges with 3 Al, and corners with 6 Tl. Through its 6 F, Al shares edges with 3 Fe, and corners with 6 Tl.", "The magnetic order is undecided, since the lowest states are too close to rank with confidence.", "The gap depends on the order: in r²SCAN+U and on the same k-points, another state, with opposed spins and no net moment, has a gap that is 0.06 eV wider.", "Occupations of the d shells' natural orbitals, out of 1 for each spin, with U = 2.5 eV on Fe: Fe, majority 1.00 × 5 and minority 0.99, 0.08, 0.07, 0.03 × 2.", "The electrons with a U may settle in several states, and this is the lowest that a search found in this cell. The orbitals with a U have less symmetry than the starting structure, and the atoms were free to follow.", "The band gap is indirect, from a point near k = (0.6, 0.01, −0.28) to the zone-boundary point k = (0, 1, 0). Both edges of the gap belong to the minority spin. The least direct gap within one spin lies at the zone-boundary point k = (0, 1, 0). Here k is in the reciprocal axes of the conventional cell."]}, "run_times": {"relaxation_and_ground_state": ["The learned potential PET-OMat, first guess at the structure, which DFT may not use (9 atoms): 7 s on 4 vCPUs (AMD EPYC).", "Our DFT code, r²SCAN+U single point, 16 runs: from 6 s (9 atoms, 60 k-points, light settings) to 38 s (9 atoms, 81 k-points, spin-polarised) on 4 vCPUs, summing to 4.3 min.", "Our DFT code, r²SCAN+U single point, 2 runs (18 atoms, spin-polarised, light settings): 14 s (54 k-points) and 28 s (48 k-points) on 16 vCPUs (Intel Xeon).", "Our DFT code, r²SCAN+U search for the lowest filling of the orbitals, 3 runs (9 atoms, 3×3×3 k-mesh, spin-polarised, light settings): 10 to 85 s each on 4 vCPUs, summing to 2.7 min.", "Our DFT code, r²SCAN+U relaxation (9 atoms, 81 k-points, spin-polarised, 7 steps): 30 s on 4 vCPUs (AMD EPYC).", "Our DFT code, r²SCAN+U relaxation, 5 runs (spin-polarised): from 10 s (9 atoms, 60 k-points, 2 steps) to 35 s (18 atoms, 147 k-points, 2 steps) on 16 vCPUs (Intel Xeon), summing to 1.8 min.", "Our DFT code, r²SCAN+U single point with band energies, 2 runs (9 atoms, 294 k-points, spin-polarised): 9 s (bands at 22 k-points) and 39 s (bands at 118 k-points) on 16 vCPUs.", "Our DFT code, r²SCAN+U single point with band energies (9 atoms, 45 k-points, bands at 17 k-points, spin-polarised): 9 s on 4 vCPUs (AMD EPYC).", "Our DFT code, r²SCAN+U+SOC single point with band energies, 2 runs (9 atoms, 45 k-points): 13 s (bands at 17 k-points) and 29 s (with a search for the band edges over many further k-points) on 16 vCPUs (Intel Xeon).", "Together these used 94 vCPU-minutes."]}}